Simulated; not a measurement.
{"formula": "Cu2CdSnTe4", "space_group": "I-42m", "property": "phonon-limited carrier mobility", "of": {"carriers": "holes"}, "method": {"name": "An attempt at the Boltzmann equation with all phonons and electron–phonon matrix elements in PBEsol at the structure given", "program": "ABINIT 10.8.3"}, "notes": ["The remaining notes are on the crystal's structure and ground state.", "r²SCAN+rVV10 puts Cu's and Ag's filled d levels too high, so such a compound's gap is typically 0.6 to 1.1 eV too narrow, and can close.", "With spin–orbit coupling a gap in r²SCAN+rVV10 is usually too narrow, so it needn't be nearer the real one than the gap without."], "caution": "Some of these results are doubtful; see the notes after them.", "structure": {"cell": {"a": 6.218, "c": 12.3}, "sites": [["Cu", "4d", 0, 0.5, 0.25], ["Cd", "2a", 0, 0, 0], ["Sn", "2b", 0, 0, 0.5], ["Te", "8i", 0.2479, 0.2479, 0.358]], "relaxed_in": "r²SCAN+rVV10", "starting_structure": "a calculated one from the Materials Project"}, "values": {"drift_mobility_300K_cm2_per_V_s": null}, "ground_state": {"method": "r²SCAN+rVV10", "program": "our DFT code", "energy_above_hull_meV_per_atom": 12, "magnetic_order": "none"}, "notes_on_the_results": {"notes": ["No value is given, since we calculate the scattering in PBEsol, in which this crystal's valence and conduction bands overlap or lie under 0.1 eV apart, or else meet once spin–orbit coupling is added."], "on_the_method": {"known_error": "It leaves out defects, dopants, polarons and two-phonon scattering, and our tests, in which ten mobilities came out 0.7 to 3.2 times those measured, had no run that failed a check, as this one did."}}, "run_times": {"this_property": ["ABINIT, PBEsol search for band valleys with its ground state (8 atoms): 10 min on 32 vCPUs (AMD EPYC)."]}}